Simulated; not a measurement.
{"formula": "Y4O(NO3)(OH)9", "space_group": "P2_1", "property": "effective masses", "method": {"name": "r²SCAN without spin–orbit coupling or phonons, as the bare bands' conductivity masses, averaged over each edge's carriers at 300 K", "program": "The DFT code and BoltzTraP2 26.3.1"}, "notes": ["A carrier's mass is the harmonic mean over directions.", "The distance to the next band is the least at one k-point, among the states within 0.1 eV of the edge.", "A density-of-states mass gives the effective density of states at 300 K, and can lie under the conductivity mass where a band isn't parabolic.", "Values are capped at 50 mₑ. A heavier mass is only rough, and the interpolation's noise can make it far too light.", "Coordinates of k are in the reciprocal axes of the conventional cell.", "The remaining notes are on the crystal's structure and ground state.", "The gap in r²SCAN is typically 20 to 30% too narrow, by our tests."], "caution": "Some of these results are doubtful; see the notes after them.", "values": {"electron_mass_mₑ": 46, "electron_masses_by_direction_mₑ": {"along a": 17, "normal to the ab plane": "over 50", "along b": "over 50"}, "electron_density_of_states_mass_mₑ": 22, "effective_density_of_conduction_states_at_300_K_per_cm3": 2.6e+21, "conduction_bottom_at": "zone-boundary point k = (0.5, 0, −0.5)", "distance_to_the_next_conduction_band_eV": 0.0, "hole_mass_mₑ": 11, "hole_masses_by_direction_mₑ": {"along b": 8.0, "normal to the bc plane": 8.2, "along c": 47}, "hole_density_of_states_mass_mₑ": 8.1, "effective_density_of_valence_states_at_300_K_per_cm3": 5.7e+20, "valence_top_at": "zone-boundary point k = (0, 0, 0.5)", "distance_to_the_next_valence_band_eV": 0.0}, "structure": {"cell": {"a": 3.623, "b": 16.411, "c": 9.362, "beta": 101.37}, "sites": [["N", "2a", 0.1955, 0.0006, 0.2542], ["H", "2a", 0.0199, 0.4784, 0.0657], ["H", "2a", 0.0708, 0.1593, 0.1454], ["H", "2a", 0.0871, 0.8501, 0.1667], ["H", "2a", 0.2945, 0.548, 0.5135], ["H", "2a", 0.3169, 0.3582, 0.5963], ["H", "2a", 0.2755, 0.9095, 0.5248], ["H", "2a", 0.36, 0.6868, 0.7045], ["H", "2a", 0.4786, 0.893, 0.9458], ["H", "2a", 0.6354, 0.0596, 0.0452], ["Y", "2a", 0.1325, 0.3297, 0.273], ["Y", "2a", 0.2069, 0.722, 0.4003], ["Y", "2a", 0.368, 0.0399, 0.7328], ["Y", "2a", 0.4704, 0.2272, 0.9466], ["O", "2a", 0.0502, 0.2135, 0.1034], ["O", "2a", 0.0224, 0.9624, 0.1449], ["O", "2a", 0.1202, 0.0733, 0.2736], ["O", "2a", 0.0811, 0.47, 0.1699], ["O", "2a", 0.0939, 0.791, 0.175], ["O", "2a", 0.2116, 0.5764, 0.422], ["O", "2a", 0.259, 0.3105, 0.5355], ["O", "2a", 0.3275, 0.7367, 0.6497], ["O", "2a", 0.3174, 0.9104, 0.6294], ["O", "2a", 0.351, 0.1753, 0.7194], ["O", "2a", 0.443, 0.9649, 0.3454], ["O", "2a", 0.4967, 0.0899, 0.964], ["O", "2a", 0.4547, 0.8399, 0.9019]], "relaxed_in": "r²SCAN", "starting_structure": "a calculated one from the Materials Project"}, "ground_state": {"method": "r²SCAN", "program": "dft", "energy_above_hull_meV_per_atom": 0, "magnetic_order": "none"}, "notes_on_the_results": {"notes": ["Electrons, whose edge lies at the zone-boundary point k = (0.5, 0, −0.5): 16.7 mₑ along a, 230 normal to the ab plane and 670 along b, with a harmonic mean of 45.6. Their density-of-states mass, with all bands and valleys, is 22.0 mₑ. Two bands meet at the edge, to within 5 meV."], "on_the_method": {"known_error": "We have no test on bands as narrow as its electrons' and holes', whose masses depend strongly on the functional, and whose real carriers often hop as small polarons."}}, "run_times": {"this_property": ["r²SCAN single point with band energies, 6 runs (54 atoms, 20 k-points): from 12 s (bands at 2 k-points) to 3.0 min (bands at 320 k-points) on 16 vCPUs (AMD EPYC), summing to 8.4 min.", "BoltzTraP2, band interpolation and Boltzmann transport (54 atoms, 12 bands, 230 irreducible k-points): 4 s on 4 vCPUs (AMD EPYC).", "Together these used 2.3 vCPU-hours."]}}